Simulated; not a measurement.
{"formula": "Cd3Zn3(BO3)4", "space_group": "R3", "property": "spin–orbit splittings at the band edges", "method": {"name": "r²SCAN with spin–orbit coupling", "program": "dft", "known_error": "In our tests on 11 semiconductors with no atom heavier than tellurium, r²SCAN's split-off energies were typically 5% under the measured ones (in Carrier and Wei, arXiv:cond-mat/0403409), while its gaps are usually too narrow, and its spin splittings have had only one test against measurement (Sakano et al., arXiv:1205.3005)."}, "notes": ["The bands, and so the gap, were made self-consistent with spin–orbit coupling, with no atom moved.", "The remaining notes are on the crystal's structure and ground state.", "The gap in r²SCAN is typically 20 to 30% too narrow, by our tests."], "values": {"r²SCAN_gap_without_the_coupling_eV": 2.62, "r²SCAN_gap_with_the_coupling_eV": 2.62, "valence_top_at": "Γ", "conduction_bottom_at": "Γ", "valence_spin_splitting_meV": 0, "valence_spin_splitting_coefficient_α_eV_Å": "under 0.05", "conduction_spin_splitting_meV": 0, "conduction_spin_splitting_coefficient_α_eV_Å": "under 0.05"}, "structure": {"cell": {"a": 8.395, "c": 12.391}, "sites": [["Cd", "9b", 0.014, 0.3237, 0], ["Zn", "9b", 0.0019, 0.6917, 0.5051], ["B", "3a", 0, 0, 0.1388], ["B", "3a", 0, 0, 0.3877], ["B", "3a", 0, 0, 0.6214], ["B", "3a", 0, 0, 0.873], ["O", "9b", 0.0603, 0.8748, 0.6215], ["O", "9b", 0.0558, 0.8713, 0.3853], ["O", "9b", 0.0781, 0.1889, 0.1385], ["O", "9b", 0.0911, 0.9018, 0.8737]], "relaxed_in": "r²SCAN", "starting_structure": "a calculated one from the Materials Project"}, "ground_state": {"method": "r²SCAN", "program": "dft", "energy_above_hull_meV_per_atom": 28, "magnetic_order": "none"}, "notes_on_the_results": {"notes": ["Without the coupling, neither edge is a threefold level that lies clear of the other bands, so no split-off energy is given.", "Spins at the valence edge: the band's two branches lie within 1 meV of each other. Near Γ they have no splitting that is linear in k, or one with a coefficient under 0.05 eV Å. The fit gives about 0.013, which is too small to be resolved here.", "Spins at the conduction edge: the band's two branches lie within 1 meV of each other. Near Γ they have no splitting that is linear in k, or one with a coefficient under 0.05 eV Å."]}, "run_times": {"this_property": ["r²SCAN+SOC single point with band energies (22 atoms, 50 k-points, with a search for the band edges over many further k-points): 58 s on 16 vCPUs (Intel Xeon)."]}}